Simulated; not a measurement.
{"formula": "Rb2CuICl3", "space_group": "Aea2", "property": "effective masses", "method": {"name": "r²SCAN+rVV10 without spin–orbit coupling or phonons, as the bare bands' conductivity masses, averaged over each edge's carriers at 300 K", "program": "The DFT code and BoltzTraP2 26.3.1"}, "notes": ["A carrier's mass is the harmonic mean over directions.", "The distance to the next band is the least at one k-point, among the states within 0.1 eV of the edge.", "Spin–orbit coupling on its heavy atoms can change the masses markedly.", "The moments are held in their order, which a real crystal may have lost at 300 K. Another order, even of nearly the same energy, can halve or double a heavy mass.", "Values are capped at 50 mₑ. A heavier mass is only rough, and the interpolation's noise can make it far too light.", "The remaining notes are on the crystal's structure and ground state.", "r²SCAN binds monovalent Cu in halides too weakly against divalent Cu and the metal, by 0.3 to 0.5 eV for each Cu atom in our tests against measurement. So it makes the real CuCl, CuBr and CuI unstable, and halides with less Cu too stable.", "Without a U, the gap in r²SCAN+rVV10 of a compound with moments on an open d shell can be several times too narrow.", "r²SCAN+rVV10 can choose the wrong magnetic order, or give one to a crystal that really has none."], "caution": "Some of these results are doubtful; see the notes after them.", "structure": {"cell": {"a": 7.209, "b": 7.209, "c": 16.455}, "sites": [["Rb", "4a", 0, 0, 0], ["Rb", "4a", 0, 0, 0.262], ["Cu", "4a", 0, 0, 0.6198], ["I", "4a", 0, 0, 0.7871], ["Cl", "4a", 0, 0, 0.4776], ["Cl", "8b", 0.2218, 0.2218, 0.6252]], "relaxed_in": "r²SCAN+rVV10", "starting_structure": "a calculated one, made by putting other elements into a structure from the Materials Project or the Crystallography Open Database and relaxing it with the learned potential PET-OMat"}, "values": {"electron_mass_mₑ": 4.7, "electron_masses_by_direction_mₑ": {"along b": 3.2, "along a": 3.2, "along c": "over 50"}, "electron_density_of_states_mass_mₑ": 12, "effective_density_of_conduction_states_at_300_K_per_cm3": 1.1e+21, "distance_to_the_next_conduction_band_of_its_spin_eV": 0.0, "hole_mass_mₑ": 2.1, "hole_masses_by_direction_mₑ": {"along b": 1.4, "along a": 1.4, "along c": "over 50"}, "hole_density_of_states_mass_mₑ": 2.1, "effective_density_of_valence_states_at_300_K_per_cm3": 7.8e+19, "distance_to_the_next_valence_band_of_its_spin_eV": 0.08}, "ground_state": {"method": "r²SCAN+rVV10", "program": "dft", "energy_above_hull_meV_per_atom": 13, "magnetic_order": "antiferromagnetic", "kind_of_order_is_decided_in_this_method": false}, "notes_on_the_results": {"notes": ["Electrons: 3.16 mₑ along b, 3.16 along a and over 1300 along c, with a harmonic mean of 4.74. Their density-of-states mass, with all bands and valleys, is 12.4 mₑ. At the edge's own wavevector, the next band of its spin lies 0.15 eV higher. Among the states within 0.1 eV of the edge, that vertical distance falls to zero.", "Holes: 1.43 mₑ along b, 1.44 along a and 160 along c, with a harmonic mean of 2.14. Their density-of-states mass, with all bands and valleys, is 2.13 mₑ. At the edge's own wavevector, the next band of its spin lies 0.15 eV lower. Among the states within 0.1 eV of the edge, that vertical distance falls to about 0.08 eV.", "HSE06 puts a band edge in another valley, so the masses may differ from these.", "The gap of these bands, 0.86 eV, is well under HSE06's, 2.34, but HSE06 can overstate the gaps of such compounds, so either may be the nearer.", "The magnetic cell is twice as large as the crystal's primitive cell. That folds the bands, so the next band can be the same one, brought from another wavevector.", "The remaining notes are on the crystal's structure and ground state.", "The magnetic order is undecided, since the lowest states are too close to rank with confidence.", "The gap depends on the order: in r²SCAN+rVV10 and on the same k-points, another state, with a net moment of 1.0 μB per formula unit, has a gap that is 0.08 eV narrower."], "on_the_method": {"known_error": "We have no test on magnets or on bands as narrow as its electrons', whose masses depend strongly on the functional, and whose real carriers often hop as small polarons."}}, "run_times": {"this_property": ["r²SCAN+rVV10 single point with band energies, 7 runs (28 atoms, 48 k-points, spin-polarised): from 29 s (bands at 22 k-points) to 22 min (bands at 320 k-points) on 16 vCPUs, summing to 51 min.", "BoltzTraP2, band interpolation and Boltzmann transport (28 atoms, 8 bands, 393 irreducible k-points): 5 s on 4 vCPUs (Intel Xeon).", "Together these used 14 vCPU-hours."]}}